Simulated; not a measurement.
{"formula": "LaCuFeO4(O2)", "space_group": "P1", "property": "refractive index and optical absorption", "method": {"name": "r²SCAN+U by independent particles, moved to HSE06's gap, without excitons, local fields, phonons or spin–orbit coupling", "program": "dft", "known_error": "We have no test on magnets, and in our tests on 54 other crystals with direct gaps over 1.2 eV, it missed the refractive index measured below the gap by 3% on average."}, "notes": ["Local fields, which are strong in an O–O pair, would lower the index most along its bond, and can halve the birefringence.", "The onsets share the error of HSE06's gap. In our tests on 44 magnetic insulators of 3d metals, HSE06 missed the measured gap, mostly an edge of absorption, by 0.7 eV on average, and was usually too wide.", "The remaining notes are on the crystal's structure and ground state.", "r²SCAN binds monovalent Cu in oxides too weakly against divalent Cu and the metal, by about 0.1 eV for each Cu atom in our test against measurement. So it makes Cu₂O unstable against CuO and Cu, though the real one is stable.", "In our tests on oxides, the gap in r²SCAN with a U missed measured ones by 0.5 eV on average, and was about as often too wide as too narrow.", "r²SCAN+U can choose the wrong magnetic order, or give one to a crystal that really has none."], "caution": "Some of these results are doubtful; see the notes after them.", "values": {"refractive_index_at_long_wavelengths": 2.23, "electronic_permittivity": 4.96, "refractive_index_at_589_nm": 2.55, "refractive_index_at_589_nm_by_polarisation": {"at 31° from a": 2.23, "at 43° from c": 2.61, "at 40° from b": 2.79}, "birefringence_at_long_wavelengths": 0.323, "birefringence_at_589_nm": 0.56, "abbe_number": null, "onset_of_direct_absorption_at_1_per_μm_eV": 2.35, "onset_above_band_gap_eV": 0.15, "onset_of_direct_absorption_at_10_per_μm_eV": 2.55, "direct_absorption_at_589_nm_per_μm": 0, "efficiency_of_an_ideal_solar_cell_0.5_μm_thick_by_direct_absorption_percent": 14.1}, "structure": {"cell": {"a": 4.101, "b": 5.106, "c": 6.505, "alpha": 77.55, "beta": 76.06, "gamma": 72.42}, "sites": [["La", "1a", 0, 0, 0], ["Cu", "1a", 0.253, 0.1519, 0.4839], ["Fe", "1a", 0.7634, 0.7306, 0.6416], ["O", "1a", 0.2009, 0.428, 0.1009], ["O", "1a", 0.2183, 0.817, 0.6407], ["O", "1a", 0.2542, 0.4716, 0.2793], ["O", "1a", 0.5972, 0.8385, 0.9168], ["O", "1a", 0.6989, 0.9769, 0.3704], ["O", "1a", 0.9053, 0.3426, 0.6747]], "relaxed_in": "r²SCAN+U (U = 2.5 eV on Fe)", "starting_structure": "a calculated one from the Alexandria database"}, "ground_state": {"method": "r²SCAN+U", "program": "dft", "energy_above_hull_meV_per_atom": 159, "magnetic_order": "antiferromagnetic"}, "notes_on_the_results": {"notes": ["Every transition is moved up by 1.33 eV, which makes the least direct gap 2.35 eV, as in HSE06. The band gap in HSE06 is 2.20 eV, and without phonons nothing is absorbed between the two.", "The transition across r²SCAN+U's least direct gap is weak: its Kane energy 2|p|²/m is 0.02 eV, as a mean over polarisations. No transition at that point up to 3.0 eV higher has a mean Kane energy of 1 eV.", "The polarisations' onsets lie close together: their spread, from where one reaches 1 per μm to where all do, is 0.06 eV.", "Up to 9 eV, the mean ε₂, smoothed, has peaks of 6.3 at 3.0 eV, 3.4 at 5.5 eV, 2.6 at 7.2 eV and 3.3 at 7.9 eV.", "The mean index rises by 0.5152 from 656 to 486 nm, for an Abbe number of 3.0, which doesn't count, since the crystal absorbs at or near those wavelengths.", "Sunlight (AM1.5G) offers 10.6 mA/cm² above the band gap of 2.20 eV, of which a film 500 nm thick on a mirror, with no reflection at its front, absorbs 8.1 by direct transitions. With only the radiative loss of a perfect absorber with that gap, a film's efficiency would be 14.1%. That is as uncertain as the absorption near the edge.", "The shift exceeds the gap that it corrects, so the strength of the absorption near the edge is uncertain. Where that absorption is strong, the index is uncertain too, even at long wavelengths. In a magnet one shift for all transitions is crude, and those within an ion's own shell, which colour many such crystals, are missing. r²SCAN+U misplaces the f levels of La, so the transitions from or to them are unreliable."]}, "run_times": {"this_property": ["HSE06 single point with band energies (18 atoms, 36 k-points, bands at 9 k-points, spin-polarised): 2.5 min on 16 vCPUs (AMD EPYC).", "r²SCAN+U single point with independent-particle optics, 2 runs (18 atoms, 168 k-points, spin-polarised): 87 s (1 k-point for the optics, 58 empty bands) and 29 min (88 empty bands) on 16 vCPUs (AMD EPYC).", "Together these used 8.9 vCPU-hours."]}}